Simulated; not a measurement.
{"material": "amorphous Nd₀.₆Sc₀.₄O₁.₅ on 4H-SiC", "family": "amorphous insulators on GaN and silicon carbide", "design": {"channel": "4H-SiC", "host": "Nd", "guest": "Sc", "share": 0.4, "nitrogen": 0}, "what": "one cell of amorphous Nd₀.₆Sc₀.₄O₁.₅", "formula": "Nd24Sc16O60", "method": "Quenched from the melt with the learned potential PET-MAD, which also gave the vibrations, and relaxed with its cell in r²SCAN (our DFT code). The gap with vibrations is from one snapshot, so its difference from the gap at rest is noisy. A gap is at Γ. It passes over one filled level for every 20 anions, and up to as many empty ones that are spread over fewer than ten atoms. The optical permittivity is from r²SCAN in VASP.", "check_against_measurements": {"summary": "Barriers for holes were compared with 18 photoemission values from three groups, mostly of simple oxides on GaN. A change of insulator within one group's values was 0.63 eV off, against 1.03 eV for predicting no change, but among the metal oxides alone it was hardly better than predicting no change. Barriers for electrons failed the same check (1.6 eV off, no better than no change), and oxynitrides, the interface's own dipole and the other properties are unchecked.", "properties": {"barrier for holes": {"bar": "missed, with an error in a change of 0.63 eV, where 0.5 was allowed and predicting no change gives 1.03", "least_change_taken_as_resolved": "0.65 eV"}}, "failed": {"barrier for electrons": "an error in a change of 1.63 eV, against a bar of 0.50 and 1.60 for predicting no change"}}, "known_limit": "Against 12 measured cases on GaN and SiC, ten of this method's conduction edges were within about 0.8 eV, as often high as low. MgO's was about 3 eV too low, and that of an oxide of Al and Ti 1.5 eV too high. So a change in the barrier for electrons between insulators was no better than predicting none. Where our DFT code holds a lanthanide's 4f shell in the core, it uses pslibrary's PAW files with an added f projector. That projector was set by agreement with VASP, so a repeat in VASP isn't wholly independent.", "caveats": ["The learned potential treated Nd as La. DFT has Nd with its 4f shell in the core, so the edges leave out any 4f levels.", "By our own rule, a cell is partly crystallised if its cations' strongest Bragg peak is over half a perfect crystal's. Glassy ones have 0.15 to 0.4 of it, and some lie between.", "The hybrid's gaps of these glasses can miss those of real films by about 2 eV either way. Silica's is 9.9 eV against a measured 8.9 (Afanas'ev and Stesmans, 2000), and MgO's barriers on GaN are 2.3 eV for holes and 0.1 for electrons, against a measured 1.2 and 2.8 (Supardan and colleagues, 2019)."], "quench_ps": 13.8, "partly_crystallised": false, "density_g_cm3": 5.14, "optical_permittivity_zz": 3.749, "gap_ev": {"r2scan": 3.632, "hse06": 4.551, "dielectric_dependent_pbe0": 5.428, "dielectric_dependent_pbe0_with_vibrations": 5.335}, "cations": {"Nd": {"anions_around": 6.375, "median_bond_angstrom": 2.401}, "Sc": {"anions_around": 5.188, "median_bond_angstrom": 2.075}}, "largest_force_left_ev_angstrom": 0.039, "structure_from_learned_potential": {"lattice_angstrom": [[12.01, 0.0, 0.0], [0.0, 12.01, 0.0], [0.0, 0.0, 12.01]], "sites_fractional": [["O", 0.5604, 0.0923, 0.2564], ["Nd", 0.9292, 0.5744, 0.6306], ["Nd", 0.2454, 0.3665, 0.3188], ["O", 0.2048, 0.0986, 0.9092], ["Nd", 0.2357, 0.0848, 0.6195], ["O", 0.0384, 0.9, 0.4666], ["Sc", 0.9072, 0.1718, 0.6069], ["Nd", 0.3465, 0.8438, 0.1107], ["O", 0.3316, 0.0272, 0.1735], ["Sc", 0.4381, 0.7474, 0.6342], ["Nd", 0.2554, 0.619, 0.83], ["O", 0.8694, 0.1034, 0.4606], ["O", 0.5214, 0.8489, 0.1983], ["O", 0.2817, 0.2676, 0.7336], ["O", 0.5518, 0.6762, 0.524], ["Nd", 0.0405, 0.0732, 0.3673], ["O", 0.0817, 0.5022, 0.5425], ["O", 0.1389, 0.2041, 0.2184], ["Nd", 0.9384, 0.7725, 0.3571], ["O", 0.1413, 0.6958, 0.4375], ["O", 0.2827, 0.3936, 0.5292], ["Nd", 0.8153, 0.7242, 0.8683], ["O", 0.3132, 0.5698, 0.3718], ["O", 0.9632, 0.6058, 0.9943], ["O", 0.3927, 0.0282, 0.7439], ["O", 0.6639, 0.3353, 0.1869], ["O", 0.3454, 0.4978, 0.9443], ["O", 0.3776, 0.8207, 0.4971], ["O", 0.5655, 0.8552, 0.6795], ["Nd", 0.4535, 0.1439, 0.8848], ["Sc", 0.9673, 0.5522, 0.1547], ["Sc", 0.0365, 0.0655, 0.9028], ["O", 0.4029, 0.7691, 0.8036], ["O", 0.5904, 0.5765, 0.1269], ["O", 0.3683, 0.2286, 0.327], ["O", 0.0758, 0.4356, 0.2119], ["Sc", 0.3952, 0.3027, 0.6191], ["O", 0.3449, 0.6594, 0.1673], ["Nd", 0.7007, 0.7704, 0.1466], ["Sc", 0.5586, 0.0064, 0.1138], ["O", 0.0496, 0.2763, 0.9869], ["O", 0.8961, 0.1638, 0.1796], ["O", 0.9918, 0.6996, 0.7551], ["Sc", 0.208, 0.8519, 0.4687], ["Nd", 0.0513, 0.789, 0.0219], ["O", 0.371, 0.4217, 0.1845], ["Sc", 0.2328, 0.5681, 0.5173], ["Nd", 0.2298, 0.3292, 0.9219], ["Nd", 0.4568, 0.7127, 0.3567], ["O", 0.8738, 0.73, 0.5397], ["Nd", 0.6927, 0.807, 0.5418], ["Sc", 0.2061, 0.6689, 0.281], ["O", 0.2271, 0.0213, 0.4393], ["Nd", 0.9939, 0.8731, 0.6662], ["O", 0.9614, 0.0749, 0.7365], ["O", 0.7498, 0.1545, 0.6782], ["Sc", 0.7219, 0.4827, 0.1664], ["Sc", 0.5456, 0.869, 0.8496], ["O", 0.5306, 0.276, 0.715], ["O", 0.0682, 0.0021, 0.069], ["O", 0.5723, 0.1566, 0.0345], ["O", 0.8235, 0.6064, 0.2246], ["Sc", 0.2159, 0.1113, 0.0956], ["Nd", 0.4819, 0.2633, 0.179], ["O", 0.0586, 0.6915, 0.2018], ["O", 0.9066, 0.3414, 0.6556], ["Nd", 0.5628, 0.0646, 0.6381], ["O", 0.3392, 0.2232, 0.0367], ["Nd", 0.7127, 0.3503, 0.7209], ["Nd", 0.7351, 0.0276, 0.3366], ["Sc", 0.0101, 0.2889, 0.149], ["Nd", 0.9342, 0.4338, 0.9005], ["Nd", 0.1141, 0.349, 0.6403], ["Nd", 0.2648, 0.9119, 0.8348], ["O", 0.6223, 0.0277, 0.8298], ["O", 0.7397, 0.8216, 0.3463], ["O", 0.8698, 0.4115, 0.0955], ["O", 0.6048, 0.9819, 0.4731], ["Nd", 0.4059, 0.0439, 0.366], ["O", 0.6463, 0.7774, 0.9429], ["O", 0.7726, 0.3162, 0.8866], ["Sc", 0.8953, 0.9949, 0.1101], ["O", 0.0744, 0.1826, 0.5455], ["O", 0.8076, 0.8808, 0.7447], ["O", 0.8039, 0.5398, 0.7819], ["O", 0.4048, 0.1551, 0.5477], ["Nd", 0.7569, 0.22, 0.051], ["O", 0.3155, 0.6222, 0.648], ["O", 0.4505, 0.9531, 0.9729], ["O", 0.8662, 0.8285, 0.0453], ["O", 0.8672, 0.0704, 0.9512], ["Sc", 0.7904, 0.0383, 0.8026], ["O", 0.1955, 0.8951, 0.6457], ["O", 0.1171, 0.456, 0.8128], ["Sc", 0.4229, 0.5408, 0.0906], ["O", 0.7203, 0.9822, 0.1356], ["O", 0.2731, 0.8183, 0.301], ["O", 0.9233, 0.9459, 0.2685], ["O", 0.0654, 0.9088, 0.857], ["O", 0.2315, 0.7627, 0.9634]]}, "structure_after_r2scan": {"lattice_angstrom": [[11.882, -0.271, -0.26], [-0.271, 11.789, -0.284], [-0.26, -0.284, 11.877]], "sites_fractional": [["O", 0.5664, 0.0917, 0.2647], ["Nd", 0.9166, 0.5729, 0.637], ["Nd", 0.2726, 0.375, 0.3172], ["O", 0.2129, 0.1062, 0.9043], ["Nd", 0.2307, 0.0835, 0.6198], ["O", 0.0293, 0.9068, 0.4728], ["Sc", 0.9037, 0.1699, 0.6112], ["Nd", 0.3361, 0.8416, 0.1126], ["O", 0.3378, 0.0318, 0.1776], ["Sc", 0.4314, 0.7464, 0.6296], ["Nd", 0.2717, 0.6108, 0.8342], ["O", 0.8642, 0.111, 0.4556], ["O", 0.5204, 0.8449, 0.1905], ["O", 0.2765, 0.2712, 0.7251], ["O", 0.5431, 0.6794, 0.5181], ["Nd", 0.0342, 0.0783, 0.3693], ["O", 0.0679, 0.5118, 0.5513], ["O", 0.1544, 0.2185, 0.2255], ["Nd", 0.933, 0.7683, 0.3566], ["O", 0.1256, 0.6944, 0.4173], ["O", 0.2721, 0.3948, 0.521], ["Nd", 0.7901, 0.7151, 0.8606], ["O", 0.3087, 0.576, 0.3711], ["O", 0.9412, 0.5959, 0.984], ["O", 0.3883, 0.0279, 0.7452], ["O", 0.681, 0.3379, 0.1962], ["O", 0.3582, 0.4866, 0.9426], ["O", 0.3676, 0.8266, 0.5012], ["O", 0.5619, 0.8583, 0.682], ["Nd", 0.4537, 0.1472, 0.8929], ["Sc", 0.9755, 0.5604, 0.1471], ["Sc", 0.0393, 0.0701, 0.9057], ["O", 0.3982, 0.769, 0.8024], ["O", 0.6116, 0.5805, 0.1113], ["O", 0.396, 0.2406, 0.3459], ["O", 0.103, 0.4651, 0.2108], ["Sc", 0.3931, 0.3047, 0.6139], ["O", 0.3481, 0.6551, 0.1621], ["Nd", 0.6995, 0.7705, 0.1416], ["Sc", 0.5563, 0.0048, 0.1162], ["O", 0.0578, 0.2738, 0.9871], ["O", 0.9171, 0.1656, 0.1865], ["O", 0.9776, 0.7026, 0.7732], ["Sc", 0.1999, 0.8543, 0.4608], ["Nd", 0.0399, 0.7747, 0.9842], ["O", 0.4124, 0.4328, 0.202], ["Sc", 0.2181, 0.5735, 0.5101], ["Nd", 0.234, 0.3211, 0.9153], ["Nd", 0.448, 0.7251, 0.3516], ["O", 0.8685, 0.7244, 0.5401], ["Nd", 0.6885, 0.8076, 0.5433], ["Sc", 0.1995, 0.6566, 0.2645], ["O", 0.2205, 0.0245, 0.4314], ["Nd", 0.987, 0.8706, 0.6673], ["O", 0.9544, 0.069, 0.7374], ["O", 0.743, 0.1451, 0.6751], ["Sc", 0.7366, 0.4832, 0.1576], ["Sc", 0.5378, 0.8732, 0.8529], ["O", 0.5232, 0.2761, 0.7235], ["O", 0.0756, 0.0046, 0.0671], ["O", 0.5768, 0.1576, 0.0439], ["O", 0.838, 0.6116, 0.2267], ["Sc", 0.2246, 0.1184, 0.1015], ["Nd", 0.4994, 0.2636, 0.1922], ["O", 0.0641, 0.709, 0.1751], ["O", 0.9118, 0.3404, 0.6754], ["Nd", 0.5532, 0.0578, 0.643], ["O", 0.3483, 0.2346, 0.0465], ["Nd", 0.7099, 0.337, 0.7332], ["Nd", 0.7304, 0.0151, 0.3394], ["Sc", 0.0244, 0.2982, 0.1524], ["Nd", 0.9393, 0.4194, 0.8966], ["Nd", 0.1155, 0.3579, 0.6385], ["Nd", 0.2622, 0.9114, 0.8327], ["O", 0.619, 0.0358, 0.8376], ["O", 0.7327, 0.8145, 0.347], ["O", 0.8859, 0.4031, 0.0993], ["O", 0.5968, 0.9726, 0.4733], ["Nd", 0.4064, 0.0511, 0.3704], ["O", 0.6337, 0.7773, 0.9436], ["O", 0.7726, 0.3052, 0.9002], ["Sc", 0.9025, 0.9872, 0.1084], ["O", 0.0711, 0.1817, 0.5558], ["O", 0.7965, 0.8708, 0.7397], ["O", 0.7847, 0.5277, 0.7718], ["O", 0.4014, 0.1492, 0.5523], ["Nd", 0.7656, 0.2105, 0.0635], ["O", 0.3075, 0.6165, 0.6471], ["O", 0.4378, 0.9558, 0.9737], ["O", 0.8607, 0.8233, 0.0326], ["O", 0.8703, 0.0694, 0.9541], ["Sc", 0.7867, 0.034, 0.8033], ["O", 0.1887, 0.892, 0.6451], ["O", 0.1225, 0.4542, 0.8202], ["Sc", 0.4397, 0.5402, 0.0904], ["O", 0.7227, 0.9857, 0.1339], ["O", 0.276, 0.8162, 0.2977], ["O", 0.9187, 0.9394, 0.2675], ["O", 0.0667, 0.913, 0.8511], ["O", 0.2281, 0.7596, 0.9564]]}, "run_times": ["r²SCAN and HSE06 on the channel's crystal in our DFT code (8 atoms): 8 s on 16 vCPUs (Intel Xeon).", "melt, quench and vibrations of the glass with PET-MAD, 6 runs (100 atoms): 854 to 1,808 s each on 4 vCPUs (AMD EPYC, Intel Xeon).", "r²SCAN relaxation of the glass in our DFT code, 6 runs (100 atoms): 264 to 701 s each on 16 vCPUs (AMD EPYC, Intel Xeon).", "levels of the glass in our DFT code, once with HSE06 and twice with dielectric-dependent PBE0, 6 runs (100 atoms): 231 to 474 s each on 16 vCPUs (AMD EPYC, Intel Xeon).", "melt and quench of the insulator on the channel with PET-MAD, 10 runs (275 atoms): 754 to 4,986 s each on 16 vCPUs (AMD EPYC, Intel Xeon).", "r²SCAN relaxation of the stack in our DFT code, 10 runs (371 atoms): 276 to 831 s each on 16 vCPUs (AMD EPYC, Intel Xeon)."]}